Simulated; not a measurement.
{"formula": "LiNiCo2F8", "space_group": "Cmmm", "property": "optical response and colour of a metal", "method": {"name": "r²SCAN+U (U = 2.4 eV on Ni and 2.3 eV on Co)", "program": "dft", "known_error": "In our tests on 21 metals, its reflectance near 633 nm missed the measured one by 4 percentage points in the median, but by 19 to 28 in copper, TiN and AuAl₂, and in an earlier test by 38 in VN."}, "notes": ["The spectrum is that of independent particles, without local fields or spin–orbit coupling. The free electrons' damping isn't calculated, but taken as 0.1 eV. The transitions between bands are smeared by 0.1 eV, and their lifetimes, which would smooth peaks and dips, are left out.", "A reflectance is a flat surface's at normal incidence, and the colour is that of its mirror reflection in daylight. They and ε are means over polarisations. The film is free-standing and has that mean ε, and the sunlight is AM1.5G. The sphere is far smaller than the wavelength, and a value for a range is a mean over photon energy.", "These are the figures of the magnetic order that is given, and can change much with that order. The plasma energy and colour can be far off if the moments are false.", "The lowest plasmon is taken as the first energy at which ε₁ rises through zero with an ε₂ under 2, or under 5 if that zero is sharp. The strongest peak of energy loss can lie far higher.", "The remaining notes are on the crystal's structure and ground state.", "r²SCAN+U can choose the wrong magnetic order, or give one to a crystal that really has none."], "caution": "The crystal's structure or ground state is in some doubt; see the notes after the results.", "values": {"unscreened_plasma_energy_of_free_electrons_eV": 0.4, "least_unscreened_plasma_energy_over_polarisations_eV": 0.26, "polarisation_of_plasmon_and_onset": "along a", "lowest_plasmon_eV": 0.39, "interband_onset_eV": 1.74, "width_of_clear_window_above_plasmon_eV": 1.35, "reflectance_percent": {"450 nm": 7, "550 nm": 5, "633 nm": 5, "650 nm": 6}, "permittivity_at_633_nm": {"ε1": 2.4, "ε2": 0.43}, "interband_ε2": {"0.5 eV": 0.0, "0.75 eV": 0.0, "1 eV": 0.0, "1.25 eV": 0.01, "1.5 eV": 0.09, "2 eV": 0.32, "3 eV": 0.38, "5 eV": 0.68}, "colour_CIELAB": {"L*": 28, "a*": 2, "b*": -4, "C*": 4}, "sunlight_absorbed_by_an_opaque_piece_percent": 93, "daylight_through_a_10_nm_film_percent": 97, "width_of_hyperbolic_range_eV": 0.31, "absorption_of_a_small_sphere_in_water_um2_per_um3": {"400 to 700 nm": 1.9, "700 to 1350 nm": 0.42}, "mean_interband_ε2_from_800_to_2500_nm": 0.02}, "structure": {"cell": {"a": 6.443, "b": 6.557, "c": 6.2}, "sites": [["Li", "2a", 0, 0, 0], ["Ni", "2d", 0, 0, 0.5], ["Co", "4l", 0, 0.5, 0.2455], ["F", "4i", 0, 0.3077, 0], ["F", "4j", 0, 0.3057, 0.5], ["F", "8o", 0.2024, 0, 0.2562]], "relaxed_in": "r²SCAN+U (U = 2.4 eV on Ni and 2.3 eV on Co)", "starting_structure": "a calculated one from the Alexandria database"}, "ground_state": {"method": "r²SCAN+U", "program": "dft", "energy_above_hull_meV_per_atom": 16, "magnetic_order": "ferrimagnetic"}, "notes_on_the_results": {"notes": ["The free electrons' plasma energy is 0.40 eV (0.5 along a, 0.3 along b and 0.4 along c). The plasmon is given for light polarised along a, where the crystal conducts best. With the transitions between bands, the lowest plasmon lies at 0.39 eV, where that polarisation's ε₁ rises through zero and ε₂, with the free electrons' part, is 0.49. By axis, the lowest plasmons are: 0.39 eV along a, none under 8 eV (a zero at 0.12 eV is too damped) along b and 0.62 eV along c.", "Up to 8 eV, the mean ε₂ of the transitions between bands has 5 peaks, of which the lowest in energy and the most prominent are 0.57 at 1.8 eV, 1.1 at 4.8 eV, 1.2 at 5.5 eV and 1.3 at 7.6 eV. For light polarised along a, the ε₂ of the transitions between bands first reaches 1 at 1.74 eV. It stays under 1 from the plasmon up to 1.74 eV, which is a clear window of 1.35 eV.", "Between 0.5 and 5 eV, a small sphere of it in water absorbs with its most prominent peak at 4.84 eV, where its cross-section for each volume is 13 μm² per μm³ and ε is 2.5 + 2.0i for the polarisation that absorbs most. The sphere's plasmon needs ε₁ near −3.5 and a small ε₂.", "From 0.3 eV, the lowest energy that is looked at, to 0.61 eV the crystal is hyperbolic: ε₁ is negative for one polarisation and positive for another, and in both larger in size than ε₂. The loss matters least at 0.48 eV, where ε is 1.1 + 0.23i along a, 2.2 + 0.06i along b and −2.2 + 0.14i along c. Its upper end is set by the negative ε₁, and just beyond it ε is −0.03 + 0.06i along c.", "The remaining notes are on the crystal's structure and ground state.", "The ground state's Fermi level lies about 0.2 eV above a gap of about 1.0 eV, with 1 electron between them for every 12 atoms, and about 0.2 eV below a gap of about 2.0 eV, with 1 hole between them for every 12 atoms.", "The crystal comes out as a metal with its U, which suits insulators: a U favours moments, and an order of charges or orbitals that would open a gap can be missed."]}, "run_times": {"this_property": ["r²SCAN+U single point with independent-particle optics (12 atoms, 640 k-points, 320-point k-mesh for the optics, 117 bands, k·p interpolation between the k-points, spin-polarised): 60 s on 16 vCPUs (Intel Xeon)."]}}